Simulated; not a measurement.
{"formula": "LuIr", "space_group": "Pm-3m", "property": "Mössbauer parameters", "of": {"nucleus": "193Ir"}, "method": {"name": "r²SCAN", "program": "dft", "known_error": "In our tests its isomer shifts missed 7 measured ones by 0.12 mm/s on average, of a range of 2.5, but none was in an alloy."}, "notes": ["The parameters are for atoms at rest. They are calculated with harder PAW data than usual. Velocities are for the γ ray of 73 keV.", "The isomer shift is against Ir metal, from the density at the nucleus by a straight line that is fitted to the measured shifts of 7 sites. So few sites make the known error itself unsure, and five of them are complex ions, which we calculated in salts of our own choice.", "The values leave out spin–orbit coupling."], "structure": {"cell": {"a": 3.335}, "sites": [["Lu", "1a", 0, 0, 0], ["Ir", "1b", 0.5, 0.5, 0.5]], "relaxed_in": "r²SCAN", "starting_structure": "a measured one from the Crystallography Open Database"}, "values": {"sites": {"Ir": {"isomer_shift_mm_per_s": 1.02, "quadrupole_splitting_mm_per_s": 0}}}, "ground_state": {"method": "r²SCAN", "program": "dft", "energy_above_hull_meV_per_atom": 0, "magnetic_order": "none"}, "notes_on_the_results": {"notes": ["By Löwdin's projections, Ir's d orbitals hold 8.08 electrons. These counts move charge from anions to cations, so they compare only between sites with like neighbours, and to about 0.03 electron."]}, "run_times": {"this_property": ["r²SCAN single point with electric field gradients, 2 runs (2 atoms, 800 eV cutoff): 20 s (9,826 k-points) and 51 s (27,648 k-points) on 4 vCPUs (AMD EPYC).", "r²SCAN single point (2 atoms, 5,488 k-points, spin-polarised): 34 s on 4 vCPUs (AMD EPYC).", "Together these used 7.0 vCPU-minutes."]}}